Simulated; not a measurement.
{"formula": "Rb2BaOsO4", "space_group": "I-4", "property": "band gap", "method": {"name": "HSE06, without phonons or spin–orbit coupling", "program": "dft", "known_error": "In our one test on a magnet of a 4d or 5d metal HSE06's gap was about 2 eV wider than the measured one, and in 44 magnetic insulators of 3d metals it missed by 0.7 eV on average."}, "notes": ["The least direct gap is taken within one spin.", "HSE06's band edges were sought on its k-mesh, at points where the ground state's bands lie at or near their edges, and where its own levels pointed to a narrower gap. So a place that symmetry doesn't fix is usually taken from those bands, and is only rough.", "HSE06 with spin–orbit coupling isn't set up here for magnets.", "Spin–orbit coupling, which is left out, may change this gap.", "An atomic sphere holds only a third to three quarters of a 4d or 5d ion's spin.", "Coordinates of k are in the reciprocal axes of the conventional cell.", "The remaining notes are on the crystal's structure and ground state.", "The magnetic orders were compared without spin–orbit coupling, which is strong on Os, and can change which is lowest.", "r²SCAN can choose the wrong magnetic order, or give one to a crystal that really has none."], "caution": "Some of these results are doubtful; see the notes after them.", "structure": {"cell": {"a": 6.459, "c": 7.285}, "sites": [["Rb", "2a", 0, 0, 0], ["Rb", "2c", 0, 0.5, 0.25], ["Ba", "2b", 0, 0, 0.5], ["Os", "2d", 0, 0.5, 0.75], ["O", "8g", 0.1947, 0.2825, 0.7407]], "relaxed_in": "r²SCAN", "starting_structure": "a calculated one from the Alexandria database"}, "values": {"band_gap_eV": 1.54, "gap_type": "indirect", "valence_top_at": "near k = (0.22, 0.27, 0)", "conduction_bottom_at": "zone-boundary point k = (0, 0, 1)", "least_direct_gap_eV": 1.62, "least_direct_gap_at": "zone-boundary point k = (0, 0, 1)", "band_gap_with_spin_orbit_eV": null, "sizes_of_the_largest_moments_within_atomic_spheres_μB": {"Os": 0.84, "O": 0.14}}, "ground_state": {"method": "r²SCAN", "program": "dft", "energy_above_hull_meV_per_atom": 34, "band_gap_eV": 0.37, "band_gap_with_spin_orbit_eV": 0.27, "magnetic_order": "ferromagnetic", "kind_of_order_is_decided_in_this_method": false}, "notes_on_the_results": {"notes": ["Both edges belong to the majority spin.", "HSE06 can hold up moments and open a false gap in a compound of a 4d or 5d metal that is really a metal, as many ruthenates and molybdates are.", "The remaining notes are on the crystal's structure and ground state.", "The magnetic order is undecided, since the lowest states are too close to rank with confidence.", "The gap depends on the order: in r²SCAN and on the same k-points, another state, with opposed spins and no net moment, has a gap that is 0.20 eV wider."]}, "run_times": {"this_property": ["HSE06 single point with band energies (8 atoms, 4×4×4 k-mesh, bands at 1 k-point, spin-polarised): 32 s on 16 vCPUs (Intel Xeon)."]}}